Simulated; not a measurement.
{"formula": "Bi4V2O11", "space_group": "P-1", "property": "point defect", "of": {"defect": "interstitial H"}, "method": {"name": "DD-RSH-CAM supercell at one k-point, with the atoms held where r²SCAN left them after a search in PBEsol, and corrected for its size", "program": "Our DFT code for the hybrid's energies, with VASP 6.6.1 for the search and the defect's orbitals, our DFT code for the band gap and the permittivities, and pydefect 0.10.1 for the correction", "known_error": "This sort of defect wasn't checked systematically, but donors' levels deeper than 0.1 eV were 0.4 eV from measured ones on average, and anion vacancies' 0.2 eV. Those checks against measurement, and any on this hybrid's levels in the notes, took its energies from VASP, and weren't repeated with our DFT code's, which are used here."}, "notes": ["Charges from +1 to −1 were calculated, in a supercell of 68 atoms whose images lie 10.1 Å apart. There, at one mean-value k-point, away from Γ, VASP relaxed eleven defect structures with PBEsol, and then, with r²SCAN, the best at each charge that the defect held. A relaxation stops, often at its first step in the second functional, once it is predicted to gain under 4 meV more in the first or 8 meV in the second, and that gain is counted. One that runs out of steps may have up to 50 meV left. The size correction (after Kumagai and Oba) uses a static permittivity of 26 to 53 by axis.", "Only its likeliest places were calculated, so a lower one may have been missed. Only the nearest neighbours are listed, so longer bonds may be left out."], "caution": "Some of these results are doubtful; see the notes after them.", "structure": {"cell": {"a": 5.675, "b": 5.665, "c": 8.167, "alpha": 72.41, "beta": 86.84, "gamma": 85.68}, "sites": [["Bi", "2i", 0.2508, 0.4685, 0.6642], ["Bi", "2i", 0.2617, 0.085, 0.346], ["V", "2i", 0.2283, 0.7528, 0.0264], ["O", "1a", 0, 0, 0], ["O", "2i", 0.0168, 0.7629, 0.4939], ["O", "2i", 0.1142, 0.4876, 0.1516], ["O", "2i", 0.3386, 0.7291, 0.8324], ["O", "2i", 0.4376, 0.8053, 0.1438], ["O", "2i", 0.4877, 0.2574, 0.4879]], "relaxed_in": "r²SCAN", "starting_structure": "a calculated one from the Alexandria database"}, "values": {"host_band_gap_eV": 4.04, "stable_charges": [1, 0], "transition_levels": [{"charges": "+1/0", "above_valence_band_eV": 1.73, "below_conduction_band_eV": 2.32}]}, "ground_state": {"method": "r²SCAN", "program": "our DFT code", "energy_above_hull_meV_per_atom": 11, "magnetic_order": "none"}, "notes_on_the_results": {"notes": ["VASP then ran DD-RSH-CAM on three of the defect's structures and on the perfect cell, with the atoms held. Those are the states that were stable in r²SCAN or might become so, and the hybrid hasn't tested any other charge. The valence-band top is the perfect cell's highest level, moved by r²SCAN's step from its k-point to the true top, and the gap of 4.0 eV is DD-RSH-CAM's by our DFT code. These values leave out spin–orbit coupling, which narrows the ground state's gap by 0.08 eV. DD-RSH-CAM's share of exact exchange falls from 100% at short range to 18% at long range, which is the inverse of the crystal's electronic permittivity, and is half way between at 0.4 Å. Where a band edge is made of d levels whose shell isn't full, DD-RSH-CAM's gap can be far too wide: by 1 to 3 eV in the monoxides from MnO to NiO (Liu et al., 2020, J. Phys.: Condens. Matter 32, 015502). In our tests it is 0.7 eV too wide in TiO₂, whose shell is empty, and in LiCoO₂, whose cobalt has no moment, it is 6.5 eV where HSE06 gives 4.2. Our DFT code then ran each of VASP's DD-RSH-CAM supercells again, with its own PAW files, starting from VASP's spins, and sought no other spin. The hybrid's energies and forces, the potentials for its size corrections and the perfect cell's levels are all our DFT code's. VASP's runs give only the shapes and heights of the defect's orbitals, which decide whether a state counts, and the atoms' shares of the spin.", "As the Fermi level rises through the gap, the defect's charge goes from +1 to 0. (+1/0) lies 1.73 eV above the valence-band top and 2.32 eV below the conduction-band bottom. No negative state was found to be stable in the gap.", "Counting from the valence-band top, the study from r²SCAN's energies, in HSE06's gap of 3.3 eV, has (+1/0) at 2.18 eV. That puts (+1/0) 1.12 eV below HSE06's conduction-band bottom.", "At a charge of +1, it has 1 O at 1.07 Å. At a charge of 0, with one unpaired electron and 90% of the atoms' spin on one V, it has 1 O at 0.99 Å.", "At a charge of 0, DD-RSH-CAM leaves a force of 1.6 eV/Å, net of any in the perfect cell, on an atom, so that state might gain up to some tenths of an eV by relaxing.", "The remaining notes are on the crystal's structure and ground state.", "Such an estimate is often off by about 10 meV per atom. The estimate rests on a structure that a learned potential relaxed, and DFT didn't.", "Another structure of this formula, one from the Materials Project in space group P2_1/c, lies 5 meV per atom below the crystal.", "Without spin–orbit coupling, a wide gap in r²SCAN of an oxide of Bi is typically within about 10% of the measured edge of absorption."]}, "run_times": {"this_property": ["Our DFT code, r²SCAN DFPT permittivity and Born charges with their ground state (17 atoms, 72 k-points, further k-points of its own for the field's response): 49 s on 16 vCPUs (AMD EPYC).", "Our DFT code, RPA@r²SCAN dielectric matrix at one q-point with its ground state (17 atoms, 2 k-points, 1,041 empty bands, 150 eV screening cutoff): 20 s on 16 vCPUs (AMD EPYC).", "Our DFT code, DD-RSH-CAM single point (17 atoms, 48 k-points): 2.4 min on 16 vCPUs (AMD EPYC).", "Our DFT code, DD-RSH-CAM's screened stand-in single point with band energies (17 atoms, 48 k-points, bands at 2 k-points): 4.0 min on 16 vCPUs (AMD EPYC).", "Our DFT code, r²SCAN single point (17 atoms, 48 k-points): 12 s on 4 vCPUs (AMD EPYC).", "Our DFT code, HSE06 single point with band energies (17 atoms, 48 k-points, bands at 2 k-points): 2.3 min on 16 vCPUs (AMD EPYC).", "Our DFT code, r²SCAN single point with band energies (17 atoms, 80 k-points, bands at 4 k-points): 10 s on 16 vCPUs (AMD EPYC).", "Our DFT code, r²SCAN DFPT Γ-point phonons, permittivity and Born charges with their ground state (17 atoms, 72 k-points, further k-points of its own for the field's response): 67 s on 16 vCPUs (AMD EPYC).", "Our DFT code, r²SCAN DFPT Γ-point phonons with their ground state (17 atoms, 280 k-points): 4.5 min on 16 vCPUs (AMD EPYC).", "pydefect, finite-size charge corrections, 15 runs: 2 to 3 s each on 4 vCPUs, summing to 39 s.", "Our DFT code, DD-RSH-CAM single point of a supercell, 4 runs (1 k-point): from 3.5 min (69 atoms) to 18 min (69 atoms, spin-polarised) on 4 vCPUs (Intel Xeon), summing to 39 min.", "Its runs, timed or not, include those on the perfect crystal, and the semilocal search for the defect's structures."]}}